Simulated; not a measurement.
{"formula": "Li3GeF7", "space_group": "Cm", "property": "band gap", "method": {"name": "HSE06, without phonons or spin–orbit coupling, but for the values that name the coupling", "program": "dft"}, "notes": ["Coordinates of k are in the reciprocal axes of the conventional cell."], "values": {"band_gap_eV": 8.01, "gap_type": "indirect", "valence_top_at": "zone-boundary point k = (0, 1, 0)", "conduction_bottom_at": "Γ", "least_direct_gap_eV": 8.06, "least_direct_gap_at": "Γ", "band_gap_with_spin_orbit_eV": 8.01}, "structure": {"cell": {"a": 6.927, "b": 7.393, "c": 5.07, "beta": 103.28}, "sites": [["Li", "2a", 0, 0, 0], ["Li", "4b", 0.136, 0.2232, 0.6466], ["Ge", "2a", 0.5023, 0, 0.074], ["F", "2a", 0.0397, 0, 0.6592], ["F", "2a", 0.2721, 0, 0.1736], ["F", "2a", 0.7272, 0, 0.9491], ["F", "4b", 0.099, 0.3259, 0.3106], ["F", "4b", 0.4154, 0.1758, 0.8216]], "relaxed_in": "r²SCAN", "starting_structure": "a calculated one from the Alexandria database"}, "ground_state": {"method": "r²SCAN", "program": "dft", "energy_above_hull_meV_per_atom": 72, "band_gap_eV": 6.53, "magnetic_order": "none"}, "notes_on_the_results": {"notes": ["Spin–orbit coupling doesn't change the gap in r²SCAN on this structure, and so is taken not to change HSE06's."], "on_the_method": {"known_error": "In our tests on 19 halides to which it gave over 6 eV, HSE06 was 2 eV narrower than the measured gap on average."}}, "run_times": {"this_property": ["HSE06 single point with band energies (11 atoms, 45 k-points, bands at 5 k-points): 13 s on 16 vCPUs (Intel Xeon).", "r²SCAN+SOC single point with band energies (11 atoms, 75 k-points, with a search for the band edges over many further k-points): 15 s on 16 vCPUs (Intel Xeon).", "Together these used 7.5 vCPU-minutes.", "Of these, the runs added for a study of the band edges with spin–orbit coupling (methods run: r²SCAN+SOC) used 4.0 vCPU-minutes.", "A calculation may also rest on runs that weren't added for it."]}}